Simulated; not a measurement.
{"formula": "Mn5Al2B2", "space_group": "Cmce", "property": "altermagnetism and spin splitting", "method": {"name": "r²SCAN", "program": "dft", "known_error": "Its classing of a given order agreed with a second analysis for all 137 antiferromagnets in our tests, so it is as sure as the calculated order and structure."}, "notes": ["The remaining notes are on the crystal's structure and ground state.", "r²SCAN can give a metal moments that are too large, or that the real one lacks, and can choose the wrong order."], "values": {"is_altermagnet": false, "largest_spin_moment_within_a_sphere_μB": 2.66, "best_other_order_less_best_altermagnet_meV_per_magnetic_atom": -106}, "structure": {"cell": {"a": 13.573, "b": 5.518, "c": 5.483}, "sites": [["Mn", "4a", 0, 0, 0], ["Mn", "16g", 0.1067, 0.1779, 0.3181], ["Al", "8d", 0.2335, 0, 0], ["B", "8f", 0, 0.1139, 0.6157]], "relaxed_in": "r²SCAN", "starting_structure": "a calculated one from the Alexandria database"}, "ground_state": {"method": "r²SCAN", "program": "dft", "energy_above_hull_meV_per_atom": 108, "magnetic_order": "antiferromagnetic"}, "notes_on_the_results": {"notes": ["In the calculated order, spins are parallel out to 2.47 Å, and opposed in all of the Mn1–Mn2 pairs at 2.50 Å and in none of the Mn2–Mn2 pairs at 2.80 Å. An element's sites are numbered as they come in the structure. The real crystal's pattern can be another.", "It isn't an altermagnet, since a translation takes one spin's atoms to the other's, which makes the two spins' bands the same at every k-point. Of the orders that were searched, the best altermagnet lies 106 meV per Mn higher. That compares the best order of each sort on the structure and k-points of the search's rougher runs, and so leaves out what each gains by relaxing."]}}